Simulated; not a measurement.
{"formula": "CsCuIBr6", "space_group": "P1", "property": "magnetic ground state among collinear orders", "method": {"name": "r²SCAN+rVV10", "program": "dft", "known_error": "On insulators without a U in our tests, it told rightly whether a magnet has a net moment or is an antiferromagnet in 124 of 135, missed measured ordered moments by 0.4 μB on average, and gave an order to 9 of 22 that really have none. Its competing phases and elements may have used any of our builds. Put on one zero, their energies agreed within 0.13 meV per atom in nine of ten, but about one magnetic run in fifty ended in another state."}, "notes": ["The moments are spins alone, and a site's is that within a sphere whose radius is about 0.4 of its atom's shortest bond.", "A label such as Br1 counts that element's sites, in the structure's order.", "The values with spin–orbit coupling rest on a further run, with no atom moved and the spins started along c. All the others leave it out.", "Without a U, the gap in r²SCAN+rVV10 of a compound with moments on an open d shell can be several times too narrow."], "caution": "Some of these results are doubtful; see the notes after them.", "values": {"magnetic_order": "antiferromagnetic", "kind_of_order_is_decided_in_this_method": true, "net_moment_μB_per_formula_unit": 0.0, "site_moments_μB": {"Cu": [0.49, -0.49], "Br1": [0.05, -0.05], "Br2": [0.1, -0.1], "Br3": [0.1, -0.1], "Br5": [0.06, -0.06]}, "with_spin_orbit": {"sizes_of_spin_moments_μB": {"Cu": 0.49}}, "without_it_on_the_same_k_points": {"sizes_of_spin_moments_μB": {"Cu": 0.49}}, "list_of_orders": [{"order": "the ground state's order (spins opposed in all of the Cu–Cu pairs at 6.02 Å, all at 6.66 Å and none at 8.55 Å)", "energy_meV_per_magnetic_atom": -1.1}, {"order": "spins opposed in all of the Cu–Cu pairs at 6.02 Å, all at 6.66 Å and all at 8.55 Å", "energy_meV_per_magnetic_atom": -1.0}, {"order": "spins opposed in none of the Cu–Cu pairs at 6.02 Å, all at 6.66 Å and all at 8.55 Å", "energy_meV_per_magnetic_atom": -1.0}, {"order": "spins opposed in none of the Cu–Cu pairs at 6.02 Å, all at 6.66 Å and none at 8.55 Å", "energy_meV_per_magnetic_atom": -0.5}, {"order": "parallel spins", "energy_meV_per_magnetic_atom": 0}]}, "structure": {"cell": {"a": 6.02, "b": 6.665, "c": 8.553, "alpha": 93.71, "beta": 84.17, "gamma": 69.19}, "sites": [["Cs", "1a", 0, 0, 0], ["Cu", "1a", 0.5094, 0.6808, 0.2894], ["I", "1a", 0.3465, 0.3999, 0.6205], ["Br", "1a", 0.1525, 0.7868, 0.496], ["Br", "1a", 0.4563, 1.0275, 0.2306], ["Br", "1a", 0.5051, 0.5192, 0.035], ["Br", "1a", 0.5448, 0.0243, 0.7273], ["Br", "1a", 0.7677, 0.3794, 0.3985], ["Br", "1a", 0.9453, 0.4892, 0.8107]], "relaxed_in": "r²SCAN+rVV10", "starting_structure": "a calculated one from the Alexandria database"}, "ground_state": {"method": "r²SCAN+rVV10", "program": "dft", "energy_above_hull_meV_per_atom": 62}, "notes_on_the_results": {"notes": ["By their coarse meshes of k-points, the list's energies can be several meV off.", "Spins are opposed in all of the Cu–Cu pairs at 6.02 Å and in all at 6.66 Å. The spins form alternating (110) layers, 5.2 Å apart. With its spins parallel, the net moment is 1.00 μB per formula unit, which counts the spin outside the spheres too.", "This is the lowest state found from 13 collinear starts. The list's distances and energies, per Cu, are from rougher runs with fewer k-points, on the structure relaxed from parallel spins. With the full k-points, and relaxed only where that promised a gain, this state lies 1.1 meV per Cu below parallel spins. Relaxing this order promised next to no gain, so its structure is the one to which the parallel start relaxed. The list leaves out further states, from −0.5 up."]}}